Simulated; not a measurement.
{"formula": "BaCaAu2", "space_group": "P4/mmm", "property": "optical response and colour of a metal", "method": {"name": "r²SCAN", "program": "dft", "known_error": "In our tests on 21 metals, its reflectance near 633 nm missed the measured one by 4 percentage points in the median, but by 19 to 28 in copper, TiN and AuAl₂, and in an earlier test by 38 in VN."}, "notes": ["The spectrum is that of independent particles, without local fields or spin–orbit coupling. The free electrons' damping isn't calculated, but taken as 0.1 eV. The transitions between bands are smeared by 0.1 eV, and their lifetimes, which would smooth peaks and dips, are left out.", "A reflectance is a flat surface's at normal incidence, and the colour is that of its mirror reflection in daylight. They and ε are means over polarisations. The film is free-standing and has that mean ε, and the sunlight is AM1.5G. The sphere is far smaller than the wavelength, and a value for a range is a mean over photon energy. The dip is the lowest clear local minimum from 390 to 750 nm, and its place is only rough.", "r²SCAN puts the filled d bands of Au too high, so any transitions from them begin too low, in a true metal by some tenths of an eV.", "The lowest plasmon is taken as the first energy at which ε₁ rises through zero with an ε₂ under 2, or under 5 if that zero is sharp. The strongest peak of energy loss can lie far higher. Over 8 eV ε₁ often grazes zero, so the plasmon can be many eV wide, and another zero could have counted. Its energy hasn't been tested against measurement."], "values": {"unscreened_plasma_energy_of_free_electrons_eV": 4.83, "polarisation_of_plasmon_and_onset": "none, as they are those of the mean ε", "lowest_plasmon_eV": 10.07, "interband_onset_eV": null, "reflectance_percent": {"450 nm": 32, "550 nm": 28, "633 nm": 49, "650 nm": 52}, "permittivity_at_633_nm": {"ε1": -3.0, "ε2": 4.7}, "dip_in_reflectance": {"wavelength_nm": 500, "reflectance_percent": 23}, "interband_ε2": {"0.5 eV": 42, "0.75 eV": 30, "1 eV": 18, "1.25 eV": 8.1, "1.5 eV": 5.2, "2 eV": 4.3, "3 eV": 9.8, "5 eV": 4.9}, "plasmonic_quality_−ε1/ε2_at_633_nm": 0.64, "colour_CIELAB": {"L*": 63, "a*": 20, "b*": 1, "C*": 20}, "sunlight_absorbed_by_an_opaque_piece_percent": 41, "daylight_through_a_10_nm_film_percent": 63, "width_of_hyperbolic_range_eV": 0.0, "absorption_of_a_small_sphere_in_water_um2_per_um3": {"400 to 700 nm": 29, "700 to 1350 nm": 10}, "mean_interband_ε2_from_800_to_2500_nm": 19}, "structure": {"cell": {"a": 3.824, "c": 7.498}, "sites": [["Ba", "1a", 0, 0, 0], ["Ca", "1b", 0, 0, 0.5], ["Au", "2h", 0.5, 0.5, 0.2934]], "relaxed_in": "r²SCAN", "starting_structure": "a calculated one from the Alexandria database"}, "ground_state": {"method": "r²SCAN", "program": "dft", "energy_above_hull_meV_per_atom": 45, "magnetic_order": "none"}, "notes_on_the_results": {"notes": ["The mean ε₁ first rises through zero at 2.23 eV, but with an ε₂ of 4.4 that is too damped to count as a plasmon. With such a loss a zero counts only if its width is under a fifth of its energy, and this one's width is 1.01 eV. The lowest zero that is sharp, or has little loss, is the plasmon at 10.07 eV. By axis, the lowest plasmons are: none under 8 eV (a zero at 2.22 eV is too damped) across c and 6.27 eV (a zero at 2.23 eV is too damped) along c.", "Up to 8 eV, the mean ε₂ of the transitions between bands has a local peak of 10 at 3.3 eV. It is already over 1 at 0.3 eV, the lowest energy that is looked at, so no onset is given. A clear window, in which it stays under 1 just above the plasmon, is looked for only where the plasmon lies under 5 eV.", "Between 0.5 and 5 eV, a small sphere of it in water absorbs with its most prominent peak at 2.00 eV, where its cross-section for each volume is 45 μm² per μm³ and ε is −2.5 + 4.5i. By 5 eV that cross-section has risen further, to 79. The sphere's plasmon needs ε₁ near −3.5 and a small ε₂.", "From 3.82 eV to 5.12 eV, ε₁ is negative for one polarisation and positive for another, and that is the widest of several such stretches. But to count as hyperbolic it has to be larger in size than ε₂ in both, and no such range is 0.05 eV wide. Within that stretch it comes nearest at 4.20 eV, where ε is 1.9 + 4.7i across c and −2.1 + 4.8i along c."]}, "run_times": {"this_property": ["r²SCAN single point with independent-particle optics (4 atoms, 512 k-points, 72 bands, k·p interpolation between the k-points): 54 s on 4 vCPUs (AMD EPYC)."]}}